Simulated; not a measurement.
{"formula": "TaNb4Se2S2", "space_group": "C2/m", "property": "plasma frequency and Fermi velocity", "method": {"name": "r²SCAN", "program": "The DFT code and BoltzTraP2 26.3.1", "known_error": "In our tests on 28 metals, its plasma frequencies missed the measured ones by 13% in the median and were mostly too high, most of all in the magnets Fe and FeSn, at 1.7 and 2.6 times the measured."}, "notes": ["BoltzTraP2 interpolated the bands from 7229 irreducible k-points. The sums over the Fermi surface are at 300 K, without spin–orbit coupling. The plasma frequency is Drude's, unscreened. All electrons are taken to have one mean free path λ, which isn't calculated. Correlations that make electrons heavier are left out."], "structure": {"cell": {"a": 13.739, "b": 3.383, "c": 9.54, "beta": 133}, "sites": [["Ta", "2a", 0, 0, 0], ["Nb", "4i", 0.3052, 0, 0.6811], ["Nb", "4i", 0.3732, 0, 0.0757], ["Se", "4i", 0.0569, 0, 0.3505], ["S", "4i", 0.2635, 0, 0.2009]], "relaxed_in": "r²SCAN", "starting_structure": "a calculated one, made by putting other elements into a structure from the Materials Project or the Crystallography Open Database and relaxing it with the learned potential PET-OMat"}, "values": {"plasma_frequency_eV": 3.22, "rms_fermi_velocity_1e5_m_per_s": 3.97, "resistivity_times_mean_free_path_1e-16_ohm_m2": 21.1, "lowest_plasma_frequency_eV": 2.71, "highest_plasma_frequency_eV": 3.94, "resistivity_times_mean_free_path_along_best_axis_1e-16_ohm_m2": 14.3, "resistivity_times_mean_free_path_along_worst_axis_1e-16_ohm_m2": 29.0}, "ground_state": {"method": "r²SCAN", "program": "dft", "energy_above_hull_meV_per_atom": 40, "magnetic_order": "none"}, "notes_on_the_results": {"notes": ["The plasma frequency is 3.94 eV along b, 2.88 at 14° from a and 2.71 at 14° from the normal to the ab plane, with a root mean square of 3.22. On their own k-mesh, these sums have 0.45 states per eV and atom at the Fermi level.", "The resistivity times λ is 14.3 × 10⁻¹⁶ Ω m² along b, 26.7 along c and 29.0 normal to the bc plane, with a harmonic mean of 21.1."]}, "run_times": {"this_property": ["r²SCAN single point with band energies, 13 runs (9 atoms, 300 k-points): from 11 s (bands at 148 k-points) to 36 s (bands at 1,299 k-points) on 16 vCPUs (AMD EPYC), summing to 4.8 min.", "BoltzTraP2, band interpolation and Boltzmann transport, 4 runs (9 atoms, 5 bands): from 5 s (148 irreducible k-points) to 46 s (2,599 irreducible k-points) on 4 vCPUs (AMD EPYC), summing to 65 s.", "BoltzTraP2, band interpolation and Boltzmann transport (9 atoms, 5 bands, 7,229 irreducible k-points): 2.7 min on 32 vCPUs (AMD EPYC).", "Together these used 2.8 vCPU-hours."]}}